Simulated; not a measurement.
{"formula": "HfZrPt2Cu2In2", "space_group": "P-4m2", "property": "relaxed structure and formation energy", "method": {"name": "r²SCAN", "program": "dft", "known_error": "On alloys and other crystals with few anions or none in our tests, it missed measured formation enthalpies by 0.05 eV per atom and volumes by 1.5% on average. Its competing phases and elements may have used any of our builds. Put on one zero, their energies agreed within 0.13 meV per atom in nine of ten, but about one magnetic run in fifty ended in another state."}, "notes": ["A learned potential took the relaxation's first steps, and DFT finished it. No distortion of lower symmetry was looked for, except any that an order of spins or orbitals brings, so the crystal may be unstable against one.", "The values with spin–orbit coupling rest on a further run, with no atom moved. All the others leave it out.", "The hull is built from a list of measured and predicted phases of these elements, in the same method. Most of those were relaxed by a learned potential and then loosely by DFT, which in a few left the potential's cell as it was.", "In our tests the cohesive energies of 22 transition metals missed by 0.4 eV per atom on average, and a compound carries its elements' errors in proportion.", "The states at the Fermi level are averaged over about 0.1 eV.", "A label such as In1 counts that element's sites, in the structure's order.", "Our list of phases has no other structure of this formula, so none was compared."], "values": {"formation_energy_eV_per_atom": -0.645, "energy_above_hull_meV_per_atom": 37, "cohesive_energy_eV_per_atom": 5.14, "band_gap_eV": 0.0, "states_at_fermi_level_per_eV_per_atom": 0.34, "unenhanced_sommerfeld_coefficient_mJ_per_K2_per_mol_of_atoms": 0.8, "density_g_per_cm3": 12.34, "volume_Å3_per_atom": 17.1, "magnetic_order": "none", "formation_energy_with_spin_orbit_eV_per_atom": -0.638, "band_gap_with_spin_orbit_eV": 0.0, "states_at_fermi_level_with_spin_orbit_per_eV_per_atom": 0.34, "dimensions_of_bonding": 3, "is_polar": false, "nearest_neighbours_Å": {"Cu–In": 2.79, "Hf–Cu": 2.79, "Hf–Pt": 2.8, "Pt–In": 2.8, "Zr–Pt": 2.83}, "neighbours": {"Hf": "4 Cu at 2.79 Å, 4 Pt at 2.80 Å and 6 In (4 at 3.24 and 2 at 3.25 Å)", "Zr": "4 Pt at 2.83 Å, 4 Cu at 2.83 Å and 6 In (4 at 3.24 and 2 at 3.25 Å)", "Pt": "2 Hf at 2.80 Å, 4 In (2 at 2.80 and 2 at 2.83 Å), 2 Zr at 2.83 Å and 6 Cu (1 at 3.19, 4 at 3.24 and 1 at 3.31 Å)", "Cu": "2 Hf at 2.79 Å, 4 In (2 at 2.79 and 2 at 2.83 Å), 2 Zr at 2.83 Å and 6 Pt (1 at 3.19, 4 at 3.24 and 1 at 3.31 Å)", "In1": "4 Cu at 2.79 Å, 4 Pt at 2.80 Å, 4 Hf at 3.24 Å and 2 Zr at 3.25 Å", "In2": "4 Pt at 2.83 Å, 4 Cu at 2.83 Å, 4 Zr at 3.24 Å and 2 Hf at 3.25 Å"}, "lowest_mixture_of_other_formulas": [{"formula": "ZrPtIn", "space_group": "P-62c", "share_of_atoms": 0.375, "formation_energy_eV_per_atom": -0.932, "structure_is_by_analogy": true}, {"formula": "HfPtCu4", "space_group": "F-43m", "share_of_atoms": 0.25, "formation_energy_eV_per_atom": -0.426, "structure_is_from": "Alexandria"}, {"formula": "Hf2Pt2In", "space_group": "P4_2/mnm", "share_of_atoms": 0.208, "formation_energy_eV_per_atom": -1.033, "structure_is_by_analogy": true}, {"formula": "CuIn", "space_group": "P6/mmm", "share_of_atoms": 0.167, "formation_energy_eV_per_atom": -0.061, "structure_is_from": "Alexandria"}], "energy_above_that_mixture_meV_per_atom": 37}, "structure": {"cell": {"a": 4.588, "c": 6.498}, "sites": [["Hf", "1a", 0, 0, 0], ["Zr", "1c", 0.5, 0.5, 0.5], ["Pt", "2g", 0, 0.5, 0.2461], ["Cu", "2g", 0, 0.5, 0.7559], ["In", "1b", 0.5, 0.5, 0], ["In", "1d", 0, 0, 0.5]], "relaxed_in": "r²SCAN", "before_relaxation": {"source": "a calculated one from the Open Quantum Materials Database", "space_group": "P-4m2", "cell": {"a": 4.616, "c": 6.551}, "sites": [["Hf", "1a", 0, 0, 0], ["Zr", "1c", 0.5, 0.5, 0.5], ["Pt", "2g", 0, 0.5, 0.2445], ["Cu", "2g", 0, 0.5, 0.7535], ["In", "1b", 0.5, 0.5, 0], ["In", "1d", 0, 0, 0.5]]}}, "notes_on_the_results": {"notes": ["The formation energy is relative to hcp Hf, ω-Zr (lower in r²SCAN than its usual form), fcc Pt, fcc Cu and tetragonal In.", "No lower state came from starting with parallel or opposed spins."]}, "run_times": {"relaxation_and_ground_state": ["The learned potential PET-MAD, first guess at the structure, which DFT may not use (8 atoms): 11 s on 4 vCPUs (AMD EPYC).", "r²SCAN single point, 9 runs: from 13 s (8 atoms, 64 k-points, spin-polarised) to 46 s (16 atoms, 128 k-points, spin-polarised, light settings) on 4 vCPUs (AMD EPYC), summing to 4.0 min.", "r²SCAN single point (16 atoms, 128 k-points, spin-polarised, light settings): 21 s on 16 vCPUs (AMD EPYC).", "r²SCAN relaxation (8 atoms, 256 k-points, 5 steps): 23 s on 4 vCPUs (AMD EPYC).", "r²SCAN single point with band energies (8 atoms, 360 k-points, bands at 157 k-points): 36 s on 4 vCPUs (AMD EPYC).", "r²SCAN single point with density of states (8 atoms, 245 k-points, 1,960-point k-mesh for the density of states): 34 s on 4 vCPUs (AMD EPYC).", "r²SCAN+SOC single point with density of states (8 atoms, 245 k-points, 1,960-point k-mesh for the density of states): 41 s on 16 vCPUs (AMD EPYC).", "Together these used 39 vCPU-minutes."]}}